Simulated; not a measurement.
{"formula": "C4H15N9O12", "space_group": "P-1", "property": "orbital make-up of the electronic states", "method": {"name": "r²SCAN+rVV10, with Löwdin's projections of the states", "program": "our DFT code", "known_error": "In our tests on 61 crystals, our DFT code and VASP agreed within 0.05 eV on a centre and 1 point on a share nine times in ten, but another choice of orbitals often changes a share by 10 to 60% of itself, and typically moves a centre by 0.1 eV, or by 0.3 for an early metal's d and 0.7 for a metal's p."}, "notes": ["Our DFT code projects the states on free atoms' orbitals, made orthogonal by Löwdin's method, and our own script averages over energy, so counts and shares are approximate.", "A shell's centre is the mean energy of the middle 80% of its filled states, over all its element's atoms, and its marks are the means around their 10% and 90% points. Its count includes its share of the bonds, so a formally empty shell has one too.", "Energies are from the valence-band top, and states are counted down to −12 eV. A shell may have gaps between its marks, so its centre is a mean and needn't be a level. Weight in a distant band can pull a mark far out, and the centre too.", "The shares of the highest filled and the lowest empty state are means over any states that are degenerate with them. Those within 0.3 eV can differ, since a flatter band nearby can outweigh that state.", "The rest of the states lies in shells that aren't named, such as most elements' outer s, or in no orbital, as between the atoms.", "The remaining notes are on the crystal's structure and ground state.", "In a crystal of molecules, the gap in r²SCAN+rVV10 was typically 35 to 45% narrower than by G₀W₀ in our tests."], "caution": "Some of these results are doubtful; see the notes after them.", "structure": {"cell": {"a": 7.906, "b": 8.537, "c": 11.035, "alpha": 108.41, "beta": 92.76, "gamma": 104.31}, "sites": [["C", "2i", 0.0025, 0.3602, 0.3185], ["C", "2i", 0.0328, 0.5313, 0.3141], ["C", "2i", 0.323, 0.4684, 0.1084], ["C", "2i", 0.3852, 0.6191, 0.0743], ["H", "2i", 0.0494, 0.4591, 0.7636], ["H", "2i", 0.1005, 0.8905, 0.0648], ["H", "2i", 0.1155, 0.0423, 0.6582], ["H", "2i", 0.1575, 0.2028, 0.5973], ["H", "2i", 0.2103, 0.9103, 0.4348], ["H", "2i", 0.1979, 0.9063, 0.2083], ["H", "2i", 0.2316, 0.0803, 0.1617], ["H", "2i", 0.2924, 0.214, 0.7274], ["H", "2i", 0.3229, 0.9252, 0.0929], ["H", "2i", 0.3116, 0.6171, -0.0122], ["H", "2i", 0.3473, 0.6991, 0.5101], ["H", "2i", 0.3544, 0.0416, 0.8822], ["H", "2i", 0.4196, 0.9719, 0.6301], ["H", "2i", 0.4403, 0.202, 0.4999], ["H", "2i", 0.483, 0.3253, 0.4021], ["O", "2i", 0.076, 0.1678, 0.4064], ["O", "2i", 0.1089, 0.2082, 0.051], ["O", "2i", 0.1289, 0.3579, 0.9238], ["O", "2i", 0.1404, 0.8105, 0.3569], ["O", "2i", 0.1493, 0.9237, 0.7929], ["O", "2i", 0.2265, 0.7223, 0.8407], ["O", "2i", 0.2194, 0.4368, 0.4822], ["O", "2i", 0.3197, 0.0557, 0.5591], ["O", "2i", 0.3569, 0.3092, 0.2392], ["O", "2i", 0.4603, 0.1329, 0.9324], ["O", "2i", 0.4793, 0.9011, 0.668], ["O", "2i", 0.4847, 0.4282, 0.71], ["N", "2i", 0.1012, 0.3176, 0.404], ["N", "2i", 0.1301, 0.7675, 0.7743], ["N", "2i", 0.1449, 0.6676, 0.3916], ["N", "2i", 0.1823, 0.3386, 0.0249], ["N", "2i", 0.2123, 0.9496, 0.1317], ["N", "2i", 0.2134, 0.1348, 0.6414], ["N", "2i", 0.3993, 0.4467, 0.2161], ["N", "2i", 0.4742, 0.7561, 0.5603], ["N", "2i", 0.4811, 0.2517, 0.867]], "relaxed_in": "r²SCAN+rVV10", "starting_structure": "a measured one from the Crystallography Open Database"}, "values": {"filled_shells": {"C 2p": {"electrons_per_atom": 2.5, "centre_eV": -5.53, "lower_mark_eV": -10.8, "upper_mark_eV": -0.9}, "H 1s": {"electrons_per_atom": 0.5, "centre_eV": -7.7, "lower_mark_eV": -9.9, "upper_mark_eV": -3.3}, "O 2p": {"electrons_per_atom": 4.5, "centre_eV": -3.81, "lower_mark_eV": -8.6, "upper_mark_eV": -1.0}, "N 2p": {"electrons_per_atom": 2.8, "centre_eV": -7.26, "lower_mark_eV": -9.2, "upper_mark_eV": -2.3}}, "shares_within_0.3_eV_of_the_valence_band_top_percent": {"O 2p": 49, "C 2p": 26, "N 2p": 23, "the rest": 2}, "shares_within_0.3_eV_of_the_conduction_band_bottom_percent": {"O 2p": 57, "N 2p": 39, "the rest": 3}, "shares_of_the_highest_filled_state_percent": {"O 2p": 48, "C 2p": 25, "N 2p": 25, "the rest": 1}, "shares_of_the_lowest_empty_state_percent": {"O 2p": 57, "N 2p": 39, "the rest": 3}}, "ground_state": {"method": "r²SCAN+rVV10", "program": "our DFT code", "energy_above_hull_meV_per_atom": 583, "magnetic_order": "none"}, "notes_on_the_results": {"notes": ["What a shell has below the lowest energy that is counted, as in the 2s bands of N, O and F, is left out, so its count can be short. That limit may run through a band here, so the marks and centres of C 2p may depend on it."]}, "run_times": {"this_property": ["Our DFT code, r²SCAN+rVV10 single point with density of states (80 atoms, 48 k-points, 336-point k-mesh for the density of states): 8.7 min on 16 vCPUs (Intel Xeon)."]}}